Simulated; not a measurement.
{"formula": "CrGeNbO6", "space_group": "P4_2nm", "property": "magnetocrystalline anisotropy and orbital moments", "method": {"name": "r²SCAN with spin–orbit coupling, in the projected form, by second variation, without the spins' canting", "program": "dft", "known_error": "On insulators with first-row d³ or high-spin d⁵ ions in our tests, it missed the measured anisotropy by up to 0.35 meV per magnetic atom. On eight of those in the DFT code, second variation missed by up to 0.13 meV, which was half of that crystal's measured value, and gave the wrong sign for one with a tiny anisotropy. r²SCAN has no unique form for spins that can tilt. On 60 random magnets with small cells, in the DFT code but with older PAW data and coarser k-meshes, the spin–orbit part in its multicollinear form, which we trust less, differed from the projected form's by a median of 21%, and had the other sign for 6."}, "notes": ["These values belong to the calculated collinear order, which may well not be the real one, and another order would have others.", "Spin–orbit coupling is added to the collinear state by second variation. In r²SCAN the spin moments within atomic spheres are Cr ±2.37 μB. This calculation leaves out the U, so its moments and gap differ from the ground state's. Without spin–orbit coupling, and on a rough k-mesh, the gap is about 1.8 eV.", "The anisotropy is for 0 K, and includes the dipolar energy. We haven't tested the orbital moments against measurements.", "The remaining notes are on the crystal's structure and ground state.", "In our tests on oxides, the gap in r²SCAN with a U missed measured ones by 0.5 eV on average, and was about as often too wide as too narrow.", "r²SCAN+U can choose the wrong magnetic order, or give one to a crystal that really has none."], "caution": "Some of these results are doubtful; see the notes after them.", "structure": {"cell": {"a": 4.577, "c": 8.903}, "sites": [["Cr", "2a", 0, 0, 0], ["Ge", "2a", 0, 0, 0.3323], ["Nb", "2a", 0, 0, 0.6701], ["O", "4c", 0.1901, 0.1901, 0.1723], ["O", "4c", 0.1913, 0.1913, 0.4929], ["O", "4c", 0.2053, 0.2053, 0.8294]], "relaxed_in": "r²SCAN+U (U = 1 eV on Cr)", "starting_structure": "a calculated one from the Alexandria database"}, "values": {"anisotropy_constant_MJ_per_m3": -0.12, "anisotropy_energy_meV_per_magnetic_atom": -0.067, "easy_plane_at_right_angles_to": "c", "direction_is_clear_of_the_known_error": false, "orbital_moments_μB": {"spins along c": {"Cr": -0.024}, "spins along a": {"Cr": -0.024}}}, "ground_state": {"method": "r²SCAN+U", "program": "dft", "energy_above_hull_meV_per_atom": 22, "magnetic_order": "antiferromagnetic"}, "notes_on_the_results": {"notes": ["In the calculated order, spins are parallel out to 4.58 Å, and opposed in all of the Cr–Cr pairs at 5.50 Å and in none at 6.47 Å. The real crystal's pattern can be another.", "The spins come out lying in the plane at right angles to c. Along c they cost 0.067 meV per magnetic atom more, so K = −0.115 MJ/m³, to within about 0.001 from the k-points and their smearing. In our tests on insulators semilocal functionals have missed by as much as this K, so which direction is easiest is in some doubt.", "In meV per magnetic atom, the energy along a less that along c is made of −0.0381 from spin–orbit coupling in second variation and −0.0292 from the dipolar fields between the atoms (without a sample's shape). Half the change in each element's spin–orbit energy is Cr −0.0418, Ge −0.0001, Nb +0.0059, O −0.0020. That splits what two elements cause together equally between them, and would add up to the first part if second order were exact.", "Orbital moments are means over a site's atoms, projected on orthogonalised (Löwdin) atomic orbitals, in second variation, and positive where parallel to the atom's spin.", "The dipolar part is summed over the spin density of the run without spin–orbit coupling. It leaves out each atom's field on itself, taking an atom to be all the points that lie nearest to it. With touching spheres as the atoms, it would be −0.0345 meV per magnetic atom, in place of −0.0292.", "In its projected form, r²SCAN sees the spin density only along the direction that is being tested, so a tilt of the spins away from that direction has no exchange field. Symmetry lets the spins cant when they lie along some of these directions. The projected form leaves out the energy of that canting, which can exceed the whole anisotropy, and reverse its sign. Second variation in the multicollinear form, which includes canting but can also give an ion a false anisotropy, above all one of spin ½, would make the whole energy along a less that along c −0.078 meV per magnetic atom, in place of −0.067.", "The finest k-mesh has 600 points, with a smearing of 0.05 eV. The directions are compared by their free energies at that smearing. The PAW data and the cutoff, of 594 eV, are the defaults of the DFT code."]}, "run_times": {"this_property": ["r²SCAN single point (18 atoms, 75 k-points, spin-polarised): 22 s on 4 vCPUs (Intel Xeon).", "NumPy and SciPy, dipolar sum over the spin density: 10 s on 4 vCPUs (Intel Xeon).", "r²SCAN single point with force-theorem magnetic anisotropy, continued from the converged state, 2 runs (18 atoms, 75 k-points, 600-point k-mesh for the non-self-consistent bands, spin-polarised): 3.7 to 4.5 min each on 4 vCPUs (Intel Xeon).", "Together these used 35 vCPU-minutes."]}}